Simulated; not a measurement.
{"formula": "ZnSnAs2", "space_group": "I-42d", "property": "Seebeck coefficient against doping and temperature", "of": {"carriers": "holes"}, "method": {"name": "Boltzmann equation at a constant relaxation time, on HSE06's bands with spin–orbit coupling, as our own script fitted them to its levels and r²SCAN's", "program": "The DFT code and BoltzTraP2 26.3.1", "known_error": "In our tests on 16 doped crystals with gaps under 1 eV in r²SCAN, it missed 66 measured coefficients by 20 μV/K in the median, and nine in ten by under 70."}, "notes": ["BoltzTraP2 interpolated the bands from 142 k-points that symmetry leaves distinct, and misses further points near the edges by about 1 meV.", "Each mass is that of one parabolic band with as many holes and the same conductivity or Seebeck coefficient. Those are of the holes alone, and count the undoped crystal's own among them.", "The values without an axis are for grains of all orientations side by side.", "While one sign of carrier conducts, the coefficient depends on how the relaxation time changes with energy, and not on its length. The second set of values has scattering in proportion to the density of states, which in doped crystals missed measurements by more, nearly always falling short, and sometimes had the wrong sign.", "Doping only moves the Fermi level in the static crystal's bands, which is crude at 10²¹ per cm³. Phonon drag and polarons are left out, and whether the crystal can be so doped or so heated isn't calculated.", "The remaining notes are on the crystal's structure and ground state.", "The ground state's two gaps alone don't show whether spin–orbit coupling has inverted the bands."], "caution": "Some of these results are doubtful; see the notes after them.", "structure": {"cell": {"a": 5.84, "c": 11.715}, "sites": [["Zn", "4a", 0, 0, 0], ["Sn", "4b", 0, 0, 0.5], ["As", "8d", 0.2262, 0.25, 0.125]], "relaxed_in": "r²SCAN+rVV10", "starting_structure": "a measured one from the Crystallography Open Database"}, "values": {"net_doping_per_cm3": [1e+18, 1e+19, 1e+20, 1e+21], "seebeck_coefficient_microvolt_per_K": {"300 K": [425, 235, 92, 37], "600 K": [536, 342, 170, 70], "900 K": [505, 413, 231, 99]}, "seebeck_coefficient_with_scattering_by_density_of_states_microvolt_per_K": {"300 K": [360, 175, 44, 20], "600 K": [445, 265, 99, 36], "900 K": [-334, 284, 148, 51]}, "seebeck_coefficient_by_axis_microvolt_per_K": {"a": {"300 K": [425, 235, 91, 37], "600 K": [536, 342, 171, 71], "900 K": [504, 414, 232, 100]}, "c": {"300 K": [426, 235, 92, 35], "600 K": [536, 341, 170, 67], "900 K": [506, 412, 229, 96]}}, "conductivity_over_relaxation_time_1e18_per_ohm_m_s": {"300 K": [0.074, 0.73, 6.6, 58], "600 K": [0.067, 0.67, 6.3, 57], "900 K": [0.07, 0.63, 6.1, 57]}, "conductivity_over_relaxation_time_by_axis_1e18_per_ohm_m_s": {"a": {"300 K": [0.074, 0.73, 6.6, 59], "600 K": [0.068, 0.67, 6.3, 59], "900 K": [0.071, 0.63, 6.2, 58]}, "c": {"300 K": [0.073, 0.72, 6.5, 56], "600 K": [0.066, 0.66, 6.2, 55], "900 K": [0.069, 0.62, 6.0, 54]}}, "undoped_seebeck_coefficient_microvolt_per_K": {"600 K": -430, "900 K": -276}, "undoped_seebeck_coefficient_with_scattering_by_density_of_states_microvolt_per_K": {"600 K": -572, "900 K": -371}, "undoped_seebeck_coefficient_by_axis_microvolt_per_K": {"a": {"600 K": -432, "900 K": -278}, "c": {"600 K": -425, "900 K": -272}}, "undoped_conductivity_over_relaxation_time_1e18_per_ohm_m_s": {"600 K": 0.003, "900 K": 0.054}, "undoped_conductivity_over_relaxation_time_by_axis_1e18_per_ohm_m_s": {"a": {"600 K": 0.0031, "900 K": 0.055}, "c": {"600 K": 0.0029, "900 K": 0.052}}, "undoped_carriers_of_each_sign_per_cm3": {"600 K": 6000000000000000.0, "900 K": 1.3e+17}, "fermi_level_below_the_valence_band_top_eV": {"300 K": [-0.06, 0.01, 0.12, 0.4], "600 K": [-0.18, -0.06, 0.09, 0.4], "900 K": [-0.33, -0.15, 0.05, 0.38]}, "conductivity_mass_in_electron_masses": {"300 K": [0.38, 0.39, 0.43, 0.49], "600 K": [0.42, 0.42, 0.45, 0.49], "900 K": [0.45, 0.45, 0.46, 0.5]}, "seebeck_mass_in_electron_masses": {"300 K": [0.59, 0.6, 0.7, 1.2], "600 K": [0.7, 0.71, 0.8, 1.2], "900 K": [0.83, 0.83, 0.9, 1.2]}, "highest_power_factor_over_relaxation_time_1e10_W_per_m_K2_s": {"300 K": 7.8, "600 K": 28, "900 K": 55}, "doping_at_that_power_factor_per_cm3": {"300 K": 9e+20, "600 K": 9e+20, "900 K": 1e+21}, "seebeck_coefficient_at_that_power_factor_microvolt_per_K": {"300 K": 38, "600 K": 72, "900 K": 99}, "with_a_coefficient_of_at_least_100_microvolt_per_K": {"highest_power_factor_over_relaxation_time_1e10_W_per_m_K2_s": {"300 K": 5.5, "600 K": 25, "900 K": 55}, "doping_at_that_power_factor_per_cm3": {"300 K": 8e+19, "600 K": 4e+20, "900 K": 1e+21}, "seebeck_coefficient_at_that_power_factor_microvolt_per_K": {"300 K": 102, "600 K": 100, "900 K": 100}}, "gap_of_these_bands_eV": 0.71}, "ground_state": {"method": "r²SCAN+rVV10", "program": "dft", "energy_above_hull_meV_per_atom": 0, "magnetic_order": "none"}, "notes_on_the_results": {"notes": ["The bands are r²SCAN's, corrected by a fit to HSE06's own levels at 58 k-points. Near the edges the fit misses a point that is left out of it by about 8 meV, on average.", "The bands have a gap of 0.71 eV, against a gap of 0.29 eV in r²SCAN with spin–orbit coupling. HSE06 was made self-consistent on a thin k-mesh, which can widen a narrow gap by about 0.05 eV.", "Within 0.3 eV of their top, the valence bands have maxima at Γ (one valley, shared by 2 bands).", "The undoped crystal's own electrons and holes change the coefficient by 10 μV/K or more up to 10¹⁸ per cm³ at 900 K, and the second set's often at heavier doping and lower temperature too. Those values hang on the gap, and on giving electrons and holes the same relaxation time.", "The undoped values hang on the gap, and the coefficient above all on the assumption that electrons and holes have the same relaxation time. At 600 K they hold only for a perfect crystal, since a real one's defects can outnumber so few carriers. At 300 K the gap is too wide for the sums to give them.", "The highest power factor is sought among the dopings of 10¹⁷ to 10²¹ per cm³ that give the coefficient the carriers' own sign, and leave the Fermi level within 0.5 eV of the gap. At 900 K it is still rising at one of those limits. At 300, 600 and 900 K its coefficient is under 100 μV/K in size, so the carriers' own conduction of heat would leave a poor thermoelectric.", "The remaining notes are on the crystal's structure and ground state.", "In r²SCAN+rVV10, a gap as narrow as this crystal's is often half the real one, or less."]}, "run_times": {"this_property": ["r²SCAN single point, 2 runs (8 atoms): 10 s (75 k-points) and 15 s (200 k-points) on 4 vCPUs (Intel Xeon).", "r²SCAN single point with band energies, 3 runs (8 atoms, 147 k-points): from 10 s (bands at 3 k-points) to 28 s (bands at 70 k-points) on 4 vCPUs (Intel Xeon), summing to 50 s.", "r²SCAN+SOC single point with band energies, 5 runs (8 atoms, 5×5×5 k-mesh): from 19 s (bands at 12 k-points) to 86 s (bands at 78 k-points) on 16 vCPUs, summing to 3.4 min.", "r²SCAN+SOC single point with band energies (8 atoms, 5×5×5 k-mesh, bands at 4 k-points): 56 s on 4 vCPUs (AMD EPYC).", "Gaussian-process model of a hybrid's correction to the bands, 4 runs: 1 to 2 s each on 4 vCPUs (AMD EPYC), summing to 6 s.", "HSE06+SOC single point with band energies, 3 runs (8 atoms, 16 k-points, light settings): from 8.3 min (bands at 16 k-points) to 14 min (bands at 21 k-points) on 16 vCPUs, summing to 31 min.", "BoltzTraP2, band interpolation and Boltzmann transport (8 atoms, 14 bands, 142 irreducible k-points): 8 s on 4 vCPUs (AMD EPYC).", "BoltzTraP2, band interpolation and search for valleys (8 atoms, 14 bands, 142 irreducible k-points): 8 s on 4 vCPUs (AMD EPYC).", "Together these used 9.3 vCPU-hours."]}}